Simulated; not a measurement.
{"formula": "Tb6Co2Ga", "space_group": "Immm", "property": "orbital make-up of the electronic states", "method": {"name": "r²SCAN, with Löwdin's projections of the states", "program": "our DFT code", "known_error": "In our tests on 61 crystals, our DFT code and VASP agreed within 0.05 eV on a centre and 1 point on a share nine times in ten, but another choice of orbitals often changes a share by 10 to 60% of itself, and typically moves a centre by 0.1 eV, or by 0.3 for an early metal's d and 0.7 for a metal's p."}, "notes": ["Our DFT code projects the states on free atoms' orbitals, made orthogonal by Löwdin's method, and our own script averages over energy, so counts and shares are approximate.", "A shell's centre is the mean energy of the middle 80% of its filled states, over all its element's atoms, and its marks are the means around their 10% and 90% points. Its count includes its share of the bonds, so a formally empty shell has one too.", "Energies are from the Fermi level, and states are counted down to −12 eV, or −17 for Tb 5d, Ga 4s and Ga 4p. A shell may have gaps between its marks, so its centre is a mean and needn't be a level. Weight in a distant band can pull a mark far out, and the centre too.", "Densities of states are of both spins, and are converged to about 5%, except beside narrow peaks and in dips. Those at the Fermi level are averaged over about 0.1 eV, so beside a steep edge they take in its tail.", "The rest of the states lies in shells that aren't named, such as most elements' outer s, or in no orbital, as between the atoms. Most metals' empty p shells aren't projected on, so their neighbours' counts and shares take in part of that weight.", "The d shell of Tb is wide enough to take in part of the neighbours' states, so its weight in the filled states and at the Fermi level can be too high.", "The remaining notes are on the crystal's structure and ground state.", "Tb is calculated as trivalent, with its 4f electrons held in the core, so their moment and levels are left out. Its PAW file is pslibrary's, regenerated with an added f projector that was set by agreement with VASP.", "r²SCAN puts the magnetic metals Cr, Fe and Co too low in energy beside many of their compounds, so one that has been made can seem unstable, most of all where that element is among its competing phases.", "r²SCAN can give a metal moments that are too large, or that the real one lacks, and can choose the wrong order."], "values": {"filled_shells": {"Tb 5d": {"electrons_per_atom": 2.1, "centre_eV": -1.51, "lower_mark_eV": -3.3, "upper_mark_eV": -0.3}, "Co 3d": {"electrons_per_atom": 7.9, "centre_eV": -1.68, "lower_mark_eV": -2.7, "upper_mark_eV": -0.7}, "Ga 4s": {"electrons_per_atom": 1.2, "centre_eV": -6.18, "lower_mark_eV": -6.8, "upper_mark_eV": -3.7}, "Ga 4p": {"electrons_per_atom": 2.5, "centre_eV": -1.65, "lower_mark_eV": -3.3, "upper_mark_eV": -0.4}}, "states_at_the_fermi_level_per_eV_per_atom": 0.58, "mean_states_per_eV_per_atom_in_ranges_from_the_fermi_level": {"−1.5 to 0 eV": 1.15, "−0.3 to 0 eV": 0.83, "0 to 0.3 eV": 0.61, "0 to 1.5 eV": 1.01}, "shares_at_the_fermi_level_percent": {"Tb 5d": 63, "Co 3d": 16, "Ga 4p": 6, "Ga 4s": 1, "the rest": 15}, "states_at_the_fermi_level_per_eV_per_atom_of_its_element": {"Tb 5d": 0.55, "Co 3d": 0.42, "Ga 4s": 0.031, "Ga 4p": 0.3}}, "structure": {"cell": {"a": 9.237, "b": 9.651, "c": 9.828}, "sites": [["Tb", "8l", 0, 0.3047, 0.2389], ["Tb", "8m", 0.1874, 0, 0.1724], ["Tb", "8n", 0.28, 0.3211, 0], ["Co", "4g", 0, 0.1639, 0], ["Co", "4i", 0, 0, 0.3881], ["Ga", "2b", 0, 0.5, 0.5], ["Ga", "2d", 0.5, 0, 0.5]], "relaxed_in": "r²SCAN", "starting_structure": "a calculated one from the Materials Project"}, "ground_state": {"method": "r²SCAN", "program": "our DFT code", "energy_above_hull_meV_per_atom": 12, "magnetic_order_without_4f_moments": "antiferromagnetic"}, "notes_on_the_results": {"notes": ["Within 1.5 eV of the Fermi level the density of states, per eV and atom and averaged over about 0.1 eV, is highest (1.58) at the upper end of that range. Within 1.5 eV of the Fermi level it is lowest (0.54) at +0.10 eV."]}, "run_times": {"this_property": ["Our DFT code, r²SCAN single point with density of states (36 atoms, 4×4×4 k-mesh, 7×7×7 k-mesh for the density of states, spin-polarised): 6.9 min on 16 vCPUs (AMD EPYC)."]}}